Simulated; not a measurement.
{"formula": "Mg4Pd15Bi", "space_group": "P4/mmm", "property": "optical response and colour of a metal", "method": {"name": "r²SCAN", "program": "dft", "known_error": "In our tests on 21 metals, its reflectance near 633 nm missed the measured one by 4 percentage points in the median, but by 19 to 28 in copper, TiN and AuAl₂, and in an earlier test by 38 in VN."}, "notes": ["The spectrum is that of independent particles, without local fields or spin–orbit coupling. The free electrons' damping isn't calculated, but taken as 0.1 eV. The transitions between bands are smeared by 0.1 eV, and their lifetimes, which would smooth peaks and dips, are left out.", "A reflectance is a flat surface's at normal incidence, and the colour is that of its mirror reflection in daylight. They and ε are means over polarisations. The film is free-standing and has that mean ε, and the sunlight is AM1.5G. The sphere is far smaller than the wavelength, and a value for a range is a mean over photon energy.", "The lowest plasmon is taken as the first energy at which ε₁ rises through zero with an ε₂ under 2, or under 5 if that zero is sharp."], "values": {"unscreened_plasma_energy_of_free_electrons_eV": 3.92, "least_unscreened_plasma_energy_over_polarisations_eV": 3.58, "polarisation_of_plasmon_and_onset": "across c", "lowest_plasmon_eV": null, "interband_onset_eV": null, "reflectance_percent": {"450 nm": 61, "550 nm": 61, "633 nm": 61, "650 nm": 61}, "permittivity_at_633_nm": {"ε1": -6.1, "ε2": 23}, "interband_ε2": {"0.5 eV": 104, "0.75 eV": 56, "1 eV": 36, "1.25 eV": 27, "1.5 eV": 24, "2 eV": 22, "3 eV": 11, "5 eV": 4.9}, "plasmonic_quality_−ε1/ε2_at_633_nm": 0.27, "colour_CIELAB": {"L*": 82, "a*": 1, "b*": 0, "C*": 1}, "sunlight_absorbed_by_an_opaque_piece_percent": 35, "daylight_through_a_10_nm_film_percent": 21, "width_of_hyperbolic_range_eV": 0.0, "absorption_of_a_small_sphere_in_water_um2_per_um3": {"400 to 700 nm": 16, "700 to 1350 nm": 5.0}, "mean_interband_ε2_from_800_to_2500_nm": 44}, "structure": {"cell": {"a": 3.98, "c": 19.684}, "sites": [["Mg", "2g", 0, 0, 0.2066], ["Mg", "2g", 0, 0, 0.4017], ["Pd", "1c", 0.5, 0.5, 0], ["Pd", "2e", 0, 0.5, 0.5], ["Pd", "2h", 0.5, 0.5, 0.206], ["Pd", "2h", 0.5, 0.5, 0.4026], ["Pd", "4i", 0, 0.5, 0.1074], ["Pd", "4i", 0, 0.5, 0.3045], ["Bi", "1a", 0, 0, 0]], "relaxed_in": "r²SCAN", "starting_structure": "a calculated one from the Alexandria database"}, "ground_state": {"method": "r²SCAN", "program": "dft", "energy_above_hull_meV_per_atom": 10, "magnetic_order": "none"}, "notes_on_the_results": {"notes": ["The free electrons' plasma energy is 3.92 eV (4.1 across c and 3.6 along c). The plasmon is given for light polarised across c, where the crystal conducts best. That polarisation's ε₁ first rises through zero at 7.41 eV, but with an ε₂ of 2.5 that is too damped to count as a plasmon. With such a loss a zero counts only if its width is under a fifth of its energy, and this one's width is 4.49 eV. That polarisation has no plasmon up to 24 eV.", "For light polarised across c, the ε₂ of the transitions between bands is already over 1 at 0.3 eV, the lowest energy that is looked at, so no onset is given.", "The absorption of a small sphere of it in water has no strong, clear peak between 0.5 and 5 eV, but rises to 103 μm² per μm³ by 5 eV. The sphere's plasmon needs ε₁ near −3.5 and a small ε₂.", "From 7.30 eV to 7.40 eV, ε₁ is negative for one polarisation and positive for another. But to count as hyperbolic it has to be larger in size than ε₂ in both, and no such range is 0.05 eV wide. Within that stretch it comes nearest at 7.34 eV, where ε is −0.07 + 2.6i across c and 0.06 + 2.5i along c."]}, "run_times": {"this_property": ["r²SCAN single point with independent-particle optics (20 atoms, 256 k-points, 128-point k-mesh for the optics, 334 bands, k·p interpolation between the k-points): 10 min on 4 vCPUs (Intel Xeon)."]}}